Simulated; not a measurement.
{"formula": "C3H7NO2S", "space_group": "P2_1/c", "property": "refractive index and optical absorption", "method": {"name": "r²SCAN+rVV10 by independent particles, moved to HSE06's gap, without excitons, local fields, phonons or spin–orbit coupling", "program": "dft", "known_error": "In our tests on three crystals of molecules or rare-gas atoms the refractive index was 6 to 9% too high, partly because their relaxed cells are denser than the measured ones."}, "notes": ["The onsets rest on HSE06's gap, which is too narrow in such crystals, and leave out excitons, which lower a real edge and so take back much of that error, or reverse it. In our two tests, that gap lay 0.3 and 0.4 eV above the measured edge of absorption.", "The remaining notes are on the crystal's structure and ground state.", "In a crystal of molecules, the gap in r²SCAN+rVV10 was typically 35 to 45% narrower than by G₀W₀ in our tests."], "values": {"refractive_index_at_long_wavelengths": 1.64, "electronic_permittivity": 2.7, "refractive_index_at_589_nm": 1.66, "refractive_index_at_589_nm_by_polarisation": {"at 12° from a": 1.63, "along b": 1.65, "at 29° from c": 1.7}, "birefringence_at_long_wavelengths": 0.066, "birefringence_at_589_nm": 0.07, "abbe_number": 48, "onset_of_direct_absorption_at_1_per_μm_eV": 5.67, "onset_above_band_gap_eV": 0.15, "onset_of_direct_absorption_at_10_per_μm_eV": 6.29, "direct_absorption_at_589_nm_per_μm": 0, "efficiency_of_an_ideal_solar_cell_0.5_μm_thick_by_direct_absorption_percent": 0.0}, "structure": {"cell": {"a": 12.453, "b": 4.635, "c": 9.764, "beta": 107.94}, "sites": [["C", "4e", 0.1413, 0.1336, 0.2268], ["C", "4e", 0.1984, 0.5493, 0.8604], ["C", "4e", 0.3096, 0.0965, 0.4391], ["H", "4e", 0.0399, 0.5951, 0.8848], ["H", "4e", 0.1263, 0.1354, 0.5057], ["H", "4e", 0.1438, 0.729, 0.0251], ["H", "4e", 0.2105, 0.732, 0.3272], ["H", "4e", 0.2936, 0.3126, 0.4724], ["H", "4e", 0.3607, 0.1116, 0.3667], ["H", "4e", 0.4698, 0.4058, 0.147], ["O", "4e", 0.0858, 0.153, 0.745], ["O", "4e", 0.1582, 0.0621, 0.1107], ["N", "4e", 0.1225, 0.5609, 0.9513], ["S", "4e", 0.3876, 0.6038, 0.1008]], "relaxed_in": "r²SCAN+rVV10", "starting_structure": "a measured one from the Crystallography Open Database"}, "ground_state": {"method": "r²SCAN+rVV10", "program": "dft", "energy_above_hull_meV_per_atom": 124, "magnetic_order": "none"}, "notes_on_the_results": {"notes": ["Every transition is moved up by 1.03 eV, which makes the least direct gap 5.58 eV, as in HSE06. The band gap in HSE06 is 5.52 eV, and without phonons nothing is absorbed between the two.", "The transition across r²SCAN+rVV10's least direct gap, at Γ, is forbidden or nearly so: its Kane energy 2|p|²/m is under 0.01 eV. The first transition at that point whose mean Kane energy is 1 eV or more lies 1.21 eV higher.", "Some polarisation reaches 1 per μm at 5.60 eV, and at 5.82 eV all of them do, a spread of 0.22 eV. The first polarisation lies at 34° from a and the last at 32° from a, 65° apart. In between, the strongest absorption falls back to 1.1 per μm, at 5.65 eV.", "Up to 13 eV, the mean ε₂, smoothed by 0.1 eV, has peaks of 1.2 at 7.2 eV, 3.2 at 8.5 eV, 3.4 at 9.4 eV and 2.5 at 10.4 eV."]}, "run_times": {"this_property": ["HSE06 single point with band energies (56 atoms, 12 k-points, bands at 8 k-points): 49 s on 16 vCPUs (Intel Xeon).", "r²SCAN+rVV10 single point with independent-particle optics (56 atoms, 36 k-points, 18-point k-mesh for the optics, 216 bands, k·p interpolation between the k-points): 33 s on 16 vCPUs (Intel Xeon).", "r²SCAN+rVV10 single point with independent-particle optics (56 atoms, 36 k-points, 1 k-point for the optics, 90 empty bands): 28 s on 16 vCPUs (Intel Xeon).", "Together these used 29 vCPU-minutes."]}}